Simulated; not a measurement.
{"formula": "Bi3(TeO6)(BO3)", "space_group": "P6_3", "property": "an insulator's quasiparticle gap, as photoemission measures it", "method": {"name": "G₀W₀, starting from the crystal as relaxed in r²SCAN", "program": "dft", "settings": {"start": "PBE"}, "as_run": ["G₀W₀ from PBE, by the DFT code, on the structure that r²SCAN relaxed in the DFT code, with the screening's full dependence on frequency and without spin–orbit coupling or phonons."], "by_quantity": ["band gap, least direct gap: G₀W₀ from PBE"], "in_general": "One step of many-body perturbation theory corrects a starting functional's band edges for screened exchange and correlation. Excitons, phonons and spin–orbit coupling, which usually lower absorption edges, are left out. Started from r²SCAN it averaged 0.1 eV above 24 simple solids' measured gaps, and started from HSE06 0.3, scattering by 0.2. From r²SCAN, shallow filled d levels left gaps too narrow, by 1.4 eV in CuCl and 0.5 in ZnO, probably partly because our basis is incomplete. The DFT code calculates the quasiparticle levels. Our own scripts extrapolate them in plane waves and k-points, interpolate the corrections onto the crystal's denser bands, and for heavy atoms may estimate spin–orbit coupling from its effect in r²SCAN.", "caveats": ["One step of GW depends on its start. From PBE it usually leaves gaps too narrow, most with shallow filled d levels, or where it more than doubles PBE's gap."]}, "notes": ["G₀W₀ from PBE, by the DFT code, on the structure that r²SCAN relaxed in the DFT code, with the screening's full dependence on frequency and without spin–orbit coupling or phonons."], "caution": "Some of these results are doubtful; see the notes after them.", "values": {"band_gap_by_G₀W₀_from_PBE_in_eV": 4.27, "least_direct_gap_by_G₀W₀_from_PBE_in_eV": 4.39, "excess_of_the_least_direct_gap_over_the_band_gap_by_G₀W₀_from_PBE_in_eV": 0.13}, "structure": {"cell": {"a": 8.798, "c": 5.87}, "sites": [["Bi", "6c", 0.0491, 0.3466, 0], ["B", "2a", 0, 0, 0.1851], ["Te", "2b", "1/3", "2/3", 0.5275], ["O", "6c", 0.079, 0.1799, 0.6798], ["O", "6c", 0.1249, 0.5842, 0.7161], ["O", "6c", 0.2141, 0.7538, 0.3395]], "relaxed_in": "r²SCAN", "starting_structure": "a measured one from the Crystallography Open Database"}, "notes_on_the_results": {"notes": ["Band gap by G₀W₀: 4.27 eV, indirect, from a point near k = (0, 0, 0.16) to Γ. At their nearest, the two edges' k-points lie 0.17 Å⁻¹ apart. The least direct gap is 4.39 eV, at a point near k = (0, 0, 0.1). Here k is in the reciprocal axes of the conventional cell.", "In PBE, G₀W₀'s two edge states lie 2.91 eV apart. With bare exact exchange in place of PBE's exchange and correlation they would lie 10.7 eV apart, so screening takes back 6.4 eV. The quasiparticles' weights Z are 0.76 at the top and 0.82 at the bottom.", "Convergence: 16 k-points, with the screening and the empty bands cut off at 100 eV, give an unconverged 3.75 eV. Extrapolating the mesh, from 8 and 16 points, changes that by 0.00 eV. Extrapolating the basis, by runs with harder PAW files and cutoffs of up to 260 eV on a coarser mesh, and by a remainder that is fitted to higher cutoffs in small cells, changes it by +0.51 eV. An edge lies between the mesh's points, where the correction is interpolated. The numerical error is about ±0.09 eV, mostly from the basis.", "Spin–orbit coupling narrows r²SCAN's gap by 0.45 eV."], "on_the_method": {"caveats": ["An edge lies between the mesh's points, where the correction is interpolated. The numerical error is about ±0.09 eV, mostly from the basis."], "uncertainty_of_the_calculation": {"band gap": "0.09 eV"}}}, "run_times": {"this_calculation": ["G₀W₀@PBE quasiparticle energies with their ground state, 3 runs (28 atoms): from 2.9 min (2 k-points, 1,012 bands, 100 eV screening cutoff) to 8.3 min (2×2×2 k-mesh, 1,012 bands, 100 eV screening cutoff) on 4 vCPUs (Intel Xeon), summing to 16 min.", "G₀W₀@PBE quasiparticle energies with their ground state, 2 runs (28 atoms): 5.9 min (2 k-points, 2,036 bands, 165 eV screening cutoff) and 8.1 min (16 k-points, 1,012 bands, 100 eV screening cutoff) on 16 vCPUs (AMD EPYC).", "G₀W₀@PBE quasiparticle energies with their ground state (28 atoms, 2 k-points, 3,888 bands, 260 eV screening cutoff): 8.0 min on 60 vCPUs (AMD EPYC).", "r²SCAN single point with band energies, 2 runs (28 atoms, 36 k-points): 14 s (bands at 2 k-points) and 34 s (bands at 5 k-points) on 4 vCPUs.", "r²SCAN+SOC single point with band energies (28 atoms, 36 k-points, with a search for the band edges over many further k-points): 43 s on 16 vCPUs (Intel Xeon).", "Together these used 13 vCPU-hours."]}}